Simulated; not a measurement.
{"formula": "Ti3SiC2", "space_group": "P6_3/mmc", "property": "relaxed structure and ground state", "method": {"name": "HSEsol", "program": "dft", "in_general": "The crystal is relaxed with density functional theory in a plane-wave PAW code, using HSEsol, a hybrid of PBEsol with a quarter of exact exchange at short range, with spin. DFT starts from a learned potential's guess (PET-MAD or PET-OMat) where that lies near the starting structure, and from the starting structure too where the guess goes far. A few collinear magnetic orders are tried wherever a moment survives, and the relaxation keeps the starting symmetry unless such an order lowers it. All this is at 0 K, for perfectly ordered crystals, without zero-point energy, spin–orbit coupling, a Hubbard U or long-range dispersion forces. Here r²SCAN relaxes each crystal first and searches its magnetic orders. HSEsol then relaxes it again on a coarser k-mesh, and its energy is corrected to the usual mesh by the change that r²SCAN shows between the two. In HSE06, where we tested it, that leaves an error of about 2 meV per atom in an insulator, and up to 20 in a metal. Where both functionals give a crystal no moments and a gap of over 0.15 eV, and r²SCAN shows that the coarser mesh displaces its structure, that is corrected in the same way.", "caveats": ["HSEsol keeps HSE06's screening length, which HSE06's authors chose partly by its agreement with 13 solids' measured band gaps."]}, "notes": ["HSEsol began from r²SCAN's result, and ran on a coarser k-mesh. Its energy is corrected to the usual mesh by the change that r²SCAN shows between the two, which in a metal leaves it uncertain by 5 to 20 meV per atom."], "values": {"volume_Å3_per_atom": 11.59, "density_g_per_cm3": 4.67, "formation_energy_eV_per_atom": -1.004, "band_gap_eV": 0.0, "magnetic_order": "none"}, "structure": {"cell": {"a": 3.029, "c": 17.508}, "sites": [["Ti", "2a", 0, 0, 0], ["Ti", "4f", "1/3", "2/3", 0.1351], ["Si", "2b", 0, 0, 0.25], ["C", "4f", "1/3", "2/3", 0.5723]], "relaxed_in": "HSEsol", "starting_structure": "a measured one from the Crystallography Open Database", "before_relaxation": {"space_group": "P6_3/mmc", "cell": {"a": 3.058, "c": 17.623}, "sites": [["Ti", "2a", 0, 0, 0], ["Ti", "4f", "1/3", "2/3", 0.1355], ["Si", "2b", 0, 0, 0.25], ["C", "4f", "1/3", "2/3", 0.5722]]}}, "measured": ["Measured at an unlisted temperature: a = 3.058 Å and c = 17.623 Å (Kisi et al., Journal of Physics and Chemistry of Solids, 1998; COD 9009647). The relaxed volume is 2.5% smaller. In the measured cell, the relaxed fractional coordinates put every atom within 0.01 Å of its measured place."], "notes_on_the_results": {"notes": ["Relaxed Ti₃SiC₂: space group P6_3/mmc, 12 atoms in the primitive cell, 11.59 Å³ per atom, 4.67 g/cm³", "Neighbours: Ti1 has 6 C at 2.16 Å and 12 Ti (6 at 2.94 and 6 at 3.03 Å) [TiC₆ octahedron]. Ti2 has 3 C at 2.07 Å, 3 Si at 2.67 Å and 9 Ti (3 at 2.94 and 6 at 3.03 Å). Si has 6 Ti at 2.67 Å. C has 6 Ti (3 at 2.07 and 3 at 2.16 Å) [CTi₆ octahedron, angles 88 to 94°]. The shortest Si–Si distance is 3.03 Å.", "Formation energy: −1.004 eV per atom, from ω-Ti (space group P6/mmm, ferrimagnetic in the lowest state that our search found in HSEsol, unlike the real metal; HSEsol puts this form 27 meV per atom lower than hcp Ti), Si (space group Fd-3m) and graphite (space group P6_3/mmc).", "Magnetism: no moments. No lower state with moments came from a search in r²SCAN, or from a start with high spins in HSEsol.", "r²SCAN had relaxed the crystal to 12.01 Å³ per atom.", "Band gap (HSEsol): none, so it is a metal."]}, "run_times": {"this_calculation": ["r²SCAN single point, 7 runs (12 atoms): from 5 s (288 k-points, light settings) to 25 s (288 k-points, spin-polarised, light settings) on 4 vCPUs, summing to 83 s.", "r²SCAN relaxation (12 atoms, 432 k-points, 6 steps): 11 s on 16 vCPUs (Intel Xeon).", "HSEsol single point, 3 runs (12 atoms, 128 k-points): from 43 s to 95 s (spin-polarised) on 16 vCPUs, summing to 3.4 min.", "HSEsol relaxation (12 atoms, 128 k-points, 6 steps): 3.3 min on 16 vCPUs (Intel Xeon).", "Together these used 1.9 vCPU-hours."]}}